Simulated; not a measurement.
{"formula": "ScZrV2Sb2", "space_group": "I4mm", "property": "magnetic ordering temperature, exchange couplings and magnons", "method": {"name": "r²SCAN linear response, with a classical Monte Carlo", "program": "The DFT code and UppASD 6.0.2"}, "notes": ["The spins are turned slightly, with all the electrons free to relax, and the energy is mapped on E = −Σ J e·e over pairs of unit vectors, so a positive J favours parallel spins.", "The Curie–Weiss temperature is much rougher than an ordering temperature, and can have the wrong sign where couplings compete.", "A coupling's neighbours are the number of such pairs that an atom of its first site has, on average.", "The values leave out spin–orbit coupling.", "The remaining notes are on the crystal's structure and ground state.", "r²SCAN's large moments on V made several metals' volumes over 5% too large in our tests."], "caution": "Some of these results are doubtful; see the notes after them.", "structure": {"cell": {"a": 4.009, "c": 14.944}, "sites": [["Sc", "2a", 0, 0, 0], ["Zr", "2a", 0, 0, 0.3454], ["V", "4b", 0, 0.5, 0.1735], ["Sb", "2a", 0, 0, 0.5429], ["Sb", "2a", 0, 0, 0.8042]], "relaxed_in": "r²SCAN", "starting_structure": "a calculated one from the Open Quantum Materials Database"}, "values": {"neel_temperature_K": 892, "mean_field_temperature_K": 1540, "curie_weiss_temperature_K": -1920, "model_keeps_the_order": true, "magnon_bandwidth_meV": 503, "fastest_magnon_speed_km_per_s": 150, "slowest_magnon_speed_km_per_s": 95, "mean_spins_with_what_they_induce_μB": {"V": 1.72}, "chief_couplings": [{"pair": "V–V", "distance_Å": 2.84, "neighbours": 4, "spins": "opposed", "J_meV": -103.1}, {"pair": "V–V", "distance_Å": 4.01, "neighbours": 4, "spins": "parallel", "J_meV": {"from": -15.9, "to": -11.9}}, {"pair": "V–V", "distance_Å": 5.67, "neighbours": 4, "spins": "parallel", "J_meV": 6.0}, {"pair": "V–V", "distance_Å": 8.48, "neighbours": 4, "spins": "opposed", "J_meV": -2.2}, {"pair": "V–V", "distance_Å": 8.48, "neighbours": 4, "spins": "opposed", "J_meV": -1.5}]}, "ground_state": {"method": "r²SCAN", "program": "dft", "energy_above_hull_meV_per_atom": 32, "magnetic_order": "antiferromagnetic"}, "notes_on_the_results": {"notes": ["The state that began with all its spins parallel has lost its moments, and lies 164 meV per spin above this order in r²SCAN, which is far less than parallel spins do in the model. So its spins don't follow the model, and none of these values can be relied on.", "In this calculation it is a metal.", "All of one atom's couplings add up to: V +397 meV. In such a sum each counts as positive where it favours this order. The model fades them out between 12 and 24 Å, and each sum is of the faded ones, though the chief couplings are given whole. In the model, parallel spins lie 447 meV per spin above this order, with the structure held.", "In the model this order is stable against every small turn, so no spiral, canting or other order lies lower.", "The magnons are from linear spin-wave theory without anisotropy. The higher magnons would be broadened by the electrons' spin flips.", "The response is on a k-mesh of 864 points, with a smearing of 0.1 eV.", "A metal's distant couplings converge slowly. In our test on 142 metals of up to 16 atoms, by the force theorem, a k-mesh 1.5 times as fine, with the couplings faded out by 36 Å, changed the mean-field temperature by a median 1%. It changed those stiffnesses and magnon speeds that we would give as values by a median 3%, and one in ten by over 14%, and it reversed the order's stability against small turns in 9 of the metals.", "The remaining notes are on the crystal's structure and ground state.", "Only some starts reach its moments, and DFT often gives such a metal moments that the real one lacks, so this one's may not be real."]}, "run_times": {"this_property": ["r²SCAN single point (6 atoms, 147 k-points, spin-polarised, light settings): 17 s on 4 vCPUs (Intel Xeon).", "r²SCAN single point with exchange couplings (6 atoms, 864 k-points, spin-polarised): 14 min on 8 vCPUs (Intel Xeon).", "UppASD, classical Heisenberg Monte Carlo temperature scan with the model's ground state and spin waves (2 spins and 946 couplings per cell, supercells of some thousands of spins): 8.7 min on 2 vCPUs (AMD EPYC).", "Together these used 2.2 vCPU-hours."]}}